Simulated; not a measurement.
{"material": "amorphous SiO₂/largely crystalline HfO₂ with an oxide layer of 75% Nd and 25% Sm", "family": "dipole layers between amorphous silica and largely crystalline hafnia", "design": {"dopant": "Sm", "codopant": "Nd", "share": 75}, "added_cations_1e14_per_cm2": {"Nd": 5.44, "Sm": 1.81}, "method": "Learned potentials made this structure. NEP89 quenched the two films, and PET-MAD relaxed them, and then, with every mass set to 25 u, melted the middle of the stack at 5000 K, held it at 3200 K for 4.5 ps, cooled it to 1400 K in 9 ps and then to 100 K, and relaxed it. r²SCAN in our DFT code at 500 eV (PAW, Γ point, dipole correction) then relaxed it for up to 12 steps, towards 0.12 eV/Å. Atoms tagged 0 stayed where the potentials put them, and those tagged 2 moved as one body. The undoped stacks' and crystalline oxides' values were calculated beforehand in our DFT code, with the same PAW files. A threshold shift is the vacuum step of a blank, which is the same stack with a layer of HfO₂, less this stack's. The learned potential is poor for open 4f shells, so it melted La in place of Nd, and only the DFT relaxation tells the two apart. There Nd is trivalent, with its 4f electrons held in the core, so their levels are left out of the gap. The learned potential is poor for open 4f shells, so it melted Y in place of Sm, and only the DFT relaxation tells the two apart. There Sm is trivalent, with its 4f electrons held in the core, so their levels are left out of the gap.", "check_against_measurements": "This method missed its check: for six elements, differences between mean shifts were 0.32 V off, where 0.25 was allowed and predicting no change gives 0.44. That supports a large change's direction, and not its size. The other quantities are unchecked. No measured shift was compared for Nd. No measured shift was compared for Sm.", "limits": "There is no silicon channel, gate metal or fixed charge, and the layer was put at the interface by hand. The potentials have no explicit long-range electrostatics. PET-MAD's energies favour large dipoles more than r²SCAN's do, so it probably exaggerates differences between layers. The slab's free faces can set its gap. The melt's height is fixed by an assumed volume for each oxide, which the added thickness mostly repeats.", "note": "This is one small glass. Its step scatters from glass to glass by 0.6 to 1.2 V, depending on the layer, so only the mean of many is a prediction. A state's shares are as our DFT code divides it among the atoms, and another division would give other shares.", "caution": "Some of these results are doubtful; see the notes after them.", "zero_of_the_shifts": "The blank only adds HfO₂ to HfO₂, which should shift nothing, yet its vacuum step lies 0.26 ± 0.05 V from that of the stack with no layer, for an unknown cause. So the zero of these shifts is unsure by about that much, and those from the blank were mostly more negative than the measured ones.", "threshold_shift_of_all_cells_V": {"mean": -0.48, "standard_error": 0.07, "cells": 128, "mean_from_the_stack_with_no_layer": -0.215}, "r2SCAN": {"vacuum_step_hafnia_less_silica_eV": -0.151, "slab_gap_eV": 3.974, "highest_filled_state_shares": {"O": 0.95, "Si": 0.0, "Hf": 0.04, "Sm": 0.0, "Nd": 0.0}, "lowest_empty_state_shares": {"O": 0.54, "Si": 0.06, "Hf": 0.28, "Sm": 0.01, "Nd": 0.1}, "threshold_shift_V": -0.94, "largest_force_left_eV_per_angstrom": 0.696, "dopants": {"Nd": {"effective_coordination_number": 5.85, "oxygen_bond_angstrom": 2.409, "share_of_its_oxygens_on_Si": 0.32, "share_of_its_oxygens_on_Hf": 0.71}, "Sm": {"effective_coordination_number": 5.53, "oxygen_bond_angstrom": 2.336, "share_of_its_oxygens_on_Si": 0.0, "share_of_its_oxygens_on_Hf": 1.0}}, "Si_O_Si_bridges": 43, "oxygens_on_one_Si": 10, "O_O_bonds": 0}, "structure_from_the_learned_potentials": {"cell_angstrom": [10.5, 10.5, 29.0], "elements": "O O O Si O O Si Si O O O O O O Si O O Si Si O O O Si O O Si Si Si Si O O O Si Si O O O O O O O O O Si O Si O O O O O O Si Si Si O Si O Si O Si O O Si O Si Si O O O O O O O Hf Hf O O O Hf O O O Hf O Hf Hf O O O O Hf O Hf O O Hf O Hf O Hf O O Hf O Hf O O O O O O Hf O O O O Hf Hf Hf O O O O O Hf O Hf O O O Hf Hf Hf O O Hf O Hf O O O O O O O O Sm Sm O O O O O Nd Nd Nd O O Nd Nd O O Nd", "tags": "01010100010011000111100111110000001010000111001100110011100000001111001121211112211112222111111121111222212212222111221122211112121121122122112111111111111111111111", "positions_angstrom": [[1.491, 1.993, 8.669], [1.128, 3.948, 12.368], [9.067, 2.102, 5.164], [6.651, 8.89, 10.363], [9.126, 8.83, 7.321], [2.268, 4.09, 10.08], [10.117, 4.784, 8.045], [3.852, 3.66, 6.332], [1.049, 8.034, 7.388], [7.158, 7.422, 10.705], [8.272, 7.332, 5.321], [5.706, 0.946, 7.89], [6.902, 2.064, 9.719], [0.187, 10.196, 8.792], [5.2, 6.271, 6.947], [8.322, 10.027, 5.126], [3.523, 3.583, 7.892], [0.857, 0.851, 9.678], [1.916, 3.659, 13.844], [0.87, 8.716, 11.776], [10.338, 1.594, 10.725], [2.605, 4.09, 5.42], [10.39, 8.672, 8.324], [4.063, 2.164, 9.96], [1.011, 6.221, 11.193], [9.395, 1.899, 12.033], [6.711, 0.486, 12.578], [1.013, 4.659, 10.884], [1.323, 4.971, 5.795], [8.034, 4.657, 5.517], [4.728, 7.453, 5.941], [4.507, 6.543, 8.394], [7.152, 0.854, 8.642], [3.943, 8.838, 6.237], [2.868, 8.054, 10.191], [4.949, 4.838, 6.243], [10.194, 4.608, 9.708], [9.481, 3.463, 7.341], [6.614, 1.457, 5.445], [8.233, 0.871, 7.422], [0.058, 4.29, 5.055], [7.467, 9.984, 9.471], [6.668, 0.125, 14.132], [4.018, 7.981, 9.049], [1.112, 4.947, 7.423], [1.286, 8.006, 5.775], [10.11, 1.753, 13.476], [5.728, 4.033, 10.922], [4.82, 10.1, 5.81], [6.773, 6.34, 7.208], [8.754, 3.402, 12.119], [10.068, 7.797, 9.672], [9.26, 3.594, 5.724], [5.319, 1.043, 6.3], [2.838, 2.894, 9.153], [3.269, 9.527, 12.484], [5.537, 2.483, 10.622], [9.29, 6.03, 7.406], [9.034, 8.709, 5.696], [0.013, 8.662, 5.047], [8.076, 6.075, 6.324], [2.578, 8.879, 5.387], [1.52, 6.485, 5.298], [8.101, 0.973, 5.8], [9.292, 7.11, 12.308], [2.326, 9.213, 11.228], [10.462, 7.47, 11.256], [2.068, 0.147, 10.494], [3.565, 8.89, 7.816], [4.25, 2.17, 5.904], [5.231, 8.803, 9.661], [5.64, 1.569, 11.996], [6.919, 5.459, 23.246], [3.972, 10.061, 15.488], [4.207, 5.696, 23.346], [1.571, 10.432, 18.353], [0.085, 7.329, 20.065], [2.917, 8.899, 18.263], [2.684, 1.023, 19.595], [4.324, 1.794, 23.386], [8.231, 0.345, 23.388], [2.758, 3.746, 20.104], [7.912, 7.245, 15.743], [9.414, 9.038, 19.551], [8.643, 0.179, 18.601], [6.988, 7.387, 22.56], [1.425, 3.652, 21.777], [5.285, 7.409, 23.779], [0.005, 3.577, 23.366], [1.161, 9.927, 14.721], [7.916, 3.916, 20.336], [6.04, 3.872, 17.441], [5.428, 3.91, 19.68], [10.359, 0.976, 15.319], [8.272, 1.371, 21.06], [5.867, 8.832, 17.346], [9.581, 9.167, 23.182], [5.3, 6.879, 19.057], [1.493, 7.158, 18.485], [9.142, 9.976, 15.628], [8.593, 2.202, 19.266], [8.047, 8.145, 23.953], [8.334, 6.27, 21.415], [9.197, 5.196, 22.94], [5.714, 2.043, 21.953], [5.178, 5.169, 14.556], [2.738, 2.203, 22.304], [4.917, 5.484, 21.532], [1.029, 1.314, 16.988], [2.353, 5.109, 22.783], [3.002, 0.086, 23.546], [8.506, 9.1, 21.471], [6.409, 3.965, 21.798], [5.015, 7.167, 14.413], [3.335, 9.526, 21.263], [0.543, 10.211, 20.031], [10.28, 6.856, 23.426], [4.196, 9.023, 23.016], [3.962, 5.468, 19.657], [4.322, 2.15, 19.552], [4.654, 3.744, 23.861], [5.515, 0.104, 23.506], [8.042, 3.384, 22.844], [6.351, 3.661, 15.441], [7.598, 5.123, 17.972], [9.143, 5.533, 19.518], [0.234, 8.835, 17.853], [9.408, 1.888, 22.723], [4.299, 2.725, 17.68], [0.229, 0.439, 23.333], [10.005, 3.515, 18.844], [6.851, 7.016, 17.486], [6.851, 0.204, 21.88], [2.852, 0.146, 14.072], [2.603, 6.811, 20.336], [2.9, 7.437, 23.242], [1.71, 0.307, 21.812], [8.247, 7.489, 18.86], [1.317, 6.914, 22.034], [5.822, 8.858, 21.613], [0.353, 1.985, 21.27], [0.046, 5.115, 21.272], [0.859, 8.883, 22.149], [5.578, 0.545, 19.874], [6.407, 9.531, 11.86], [0.794, 3.971, 15.019], [7.081, 2.27, 17.978], [4.725, 9.023, 19.574], [3.941, 8.049, 16.219], [5.303, 5.738, 16.576], [8.199, 0.814, 12.03], [0.04, 5.849, 17.917], [6.851, 5.426, 13.364], [8.855, 2.185, 15.884], [8.679, 3.902, 14.526], [10.373, 7.989, 15.629], [1.351, 3.82, 17.481], [2.784, 5.588, 18.032], [2.341, 2.076, 13.986], [7.079, 7.829, 13.573], [7.124, 0.342, 16.516], [3.319, 4.503, 14.06], [1.868, 7.383, 16.328], [7.613, 5.188, 11.0]]}, "structure_after_r2SCAN": {"cell_angstrom": [10.5, 10.5, 29.0], "elements": "O O O Si O O Si Si O O O O O O Si O O Si Si O O O Si O O Si Si Si Si O O O Si Si O O O O O O O O O Si O Si O O O O O O Si Si Si O Si O Si O Si O O Si O Si Si O O O O O O O Hf Hf O O O Hf O O O Hf O Hf Hf O O O O Hf O Hf O O Hf O Hf O Hf O O Hf O Hf O O O O O O Hf O O O O Hf Hf Hf O O O O O Hf O Hf O O O Hf Hf Hf O O Hf O Hf O O O O O O O O Sm Sm O O O O O Nd Nd Nd O O Nd Nd O O Nd", "tags": "01010100010011000111100111110000001010000111001100110011100000001111001121211112211112222111111121111222212212222111221122211112121121122122112111111111111111111111", "positions_angstrom": [[1.491, 1.993, 8.669], [1.092, 3.798, 12.067], [9.067, 2.102, 5.164], [6.832, 8.808, 10.238], [9.126, 8.83, 7.321], [2.282, 4.218, 9.897], [10.117, 4.784, 8.045], [3.852, 3.66, 6.332], [1.049, 8.034, 7.388], [7.44, 7.374, 10.562], [8.272, 7.332, 5.321], [5.706, 0.946, 7.89], [6.882, 2.154, 9.659], [0.262, 10.176, 8.734], [5.2, 6.271, 6.947], [8.322, 10.027, 5.126], [3.523, 3.583, 7.892], [0.874, 0.826, 9.661], [2.025, 3.608, 13.447], [1.036, 8.739, 11.665], [10.222, 1.467, 10.6], [2.605, 4.09, 5.42], [10.39, 8.672, 8.324], [4.039, 2.233, 9.94], [1.11, 6.237, 11.109], [9.357, 1.855, 11.948], [6.594, 0.384, 12.469], [1.039, 4.692, 10.749], [1.323, 4.971, 5.795], [8.034, 4.657, 5.517], [4.728, 7.453, 5.941], [4.507, 6.543, 8.394], [7.152, 0.854, 8.642], [3.943, 8.838, 6.237], [3.115, 8.146, 10.254], [4.949, 4.838, 6.243], [10.164, 4.649, 9.682], [9.481, 3.463, 7.341], [6.614, 1.457, 5.445], [8.233, 0.871, 7.422], [0.058, 4.29, 5.055], [7.599, 10.04, 9.47], [6.246, -0.024, 13.963], [4.127, 8.009, 9.025], [1.112, 4.947, 7.423], [1.286, 8.006, 5.775], [10.185, 1.619, 13.299], [5.726, 3.97, 11.127], [4.82, 10.1, 5.81], [6.773, 6.34, 7.208], [8.861, 3.384, 11.974], [10.103, 7.788, 9.645], [9.26, 3.594, 5.724], [5.319, 1.043, 6.3], [2.81, 2.913, 9.13], [3.394, 9.616, 12.5], [5.503, 2.466, 10.609], [9.29, 6.03, 7.406], [9.034, 8.709, 5.696], [0.013, 8.662, 5.047], [8.076, 6.075, 6.324], [2.578, 8.879, 5.387], [1.52, 6.485, 5.298], [8.101, 0.973, 5.8], [9.537, 7.247, 12.342], [2.496, 9.3, 11.228], [10.615, 7.516, 11.187], [2.136, 0.201, 10.468], [3.565, 8.89, 7.816], [4.25, 2.17, 5.904], [5.512, 8.712, 9.368], [5.533, 1.416, 11.824], [7.176, 5.055, 22.269], [3.671, 9.888, 15.61], [4.464, 5.292, 22.368], [1.994, 9.935, 17.334], [0.327, 6.936, 19.104], [3.066, 8.212, 17.412], [3.143, 0.516, 18.545], [4.581, 1.389, 22.408], [8.488, -0.06, 22.41], [2.823, 3.366, 19.035], [8.442, 6.486, 15.01], [9.74, 8.672, 18.596], [8.916, -0.167, 17.6], [7.246, 6.982, 21.582], [1.682, 3.248, 20.799], [5.543, 7.005, 22.801], [0.262, 3.172, 22.388], [1.093, 9.792, 14.199], [8.063, 3.581, 19.311], [6.037, 3.462, 16.312], [5.536, 3.443, 18.806], [10.111, 0.586, 14.97], [8.514, 1.005, 20.024], [6.15, 8.2, 16.25], [9.839, 8.762, 22.204], [5.598, 6.281, 18.071], [1.644, 6.681, 17.469], [8.847, 9.535, 14.733], [8.698, 1.895, 18.171], [8.305, 7.74, 22.975], [8.591, 5.865, 20.437], [9.454, 4.792, 21.962], [5.971, 1.638, 20.975], [5.39, 4.838, 13.465], [2.995, 1.798, 21.326], [5.174, 5.079, 20.554], [1.26, 0.946, 16.19], [2.61, 4.704, 21.805], [3.259, -0.319, 22.568], [8.763, 8.695, 20.493], [6.666, 3.56, 20.82], [5.168, 6.828, 13.37], [3.573, 9.094, 20.312], [0.878, 9.79, 19.033], [10.538, 6.452, 22.448], [4.454, 8.618, 22.038], [4.129, 4.984, 18.711], [4.804, 1.607, 18.452], [4.912, 3.339, 22.883], [5.772, -0.301, 22.528], [8.299, 2.979, 21.867], [6.482, 3.243, 14.425], [7.816, 4.492, 16.788], [9.456, 5.093, 18.639], [0.438, 8.455, 16.87], [9.666, 1.484, 21.745], [4.293, 2.426, 16.658], [0.486, 0.034, 22.355], [10.241, 3.097, 18.074], [7.148, 6.454, 16.647], [7.108, -0.201, 20.902], [2.823, 0.181, 14.076], [2.818, 6.346, 19.37], [3.157, 7.032, 22.264], [1.968, -0.098, 20.835], [8.506, 7.036, 17.946], [1.574, 6.509, 21.056], [6.079, 8.453, 20.635], [0.644, 1.557, 20.332], [0.298, 4.721, 20.305], [1.116, 8.478, 21.171], [5.979, -0.042, 18.78], [6.482, 9.421, 11.699], [0.931, 3.934, 14.605], [6.803, 1.819, 17.271], [4.929, 8.455, 18.627], [4.052, 7.344, 15.315], [5.508, 5.355, 15.514], [8.091, 0.854, 12.081], [0.24, 5.309, 17.022], [7.32, 5.372, 12.899], [8.979, 2.012, 15.826], [8.917, 4.049, 14.562], [10.498, 7.722, 14.608], [1.681, 3.28, 16.824], [3.092, 5.234, 16.992], [2.532, 2.084, 13.636], [7.298, 7.718, 13.256], [7.03, -0.211, 16.092], [3.402, 4.474, 13.401], [1.915, 6.933, 15.318], [7.777, 5.002, 10.802]]}, "notes_on_the_results": {"known_limit": "Where our DFT code holds a lanthanide's 4f shell in the core, it uses pslibrary's PAW files with an added f projector. That projector was set by agreement with VASP, so a repeat in VASP isn't wholly independent. "}, "run_times": ["melt and quench of 2 cells with the learned potential PET-MAD, 64 runs (164 atoms): 2,916 to 4,838 s each on 4 vCPUs (AMD EPYC, Intel Xeon).", "r²SCAN relaxation in our DFT code, 128 runs (164 atoms): 154 to 1,115 s each on 16 vCPUs (AMD EPYC, Intel Xeon).", "HSE06 single point in our DFT code, 4 runs (164 atoms): 474 to 1,267 s each on 16 vCPUs (AMD EPYC, Intel Xeon)."]}